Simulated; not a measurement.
{"formula": "Zr4C3O", "space_group": "Cmmm", "property": "surface energy and work function", "of": {"face": "(1 1 0)", "termination": "half a plane of CO, with 2 Zr at 1.39 Å beneath it as cut"}, "method": {"name": "r²SCAN on a slab", "program": "dft", "known_error": "In our r²SCAN tests, work functions were 0.2 eV too low on average and up to 0.7 (37 faces of 16 crystals), and five elements' mean surface energies within 21% of measurement; compounds' are untested."}, "notes": ["The surface stress is rough: in our test on one face of a metal, it went from 0.8 to 1.9 N/m with the mesh and the thickness.", "The cut leaves half of one plane on each side, and a face that ends in a whole plane can have very different values.", "The slab is bare and stoichiometric. A learned potential (PET-OMat) chose its cut and starting positions, from which r²SCAN relaxed it. A reconstruction may have been missed, and no other thickness was tried."], "values": {"surface_energy_J_per_m2": 2.54, "work_function_eV": 4.65, "tensile_surface_stress_averaged_over_directions_N_per_m": -1.1, "outer_atoms_move_out_from_slab_middle_A": {"C": -0.28, "O": -0.35}}, "structure": {"cell": {"a": 6.642, "b": 9.347, "c": 3.306}, "sites": [["Zr", "4g", 0.2611, 0, 0], ["Zr", "4j", 0, 0.2528, 0.5], ["C", "2c", 0.5, 0, 0.5], ["C", "4e", 0.25, 0.25, 0], ["O", "2d", 0, 0, 0.5]], "relaxed_in": "r²SCAN", "starting_structure": "a calculated one from the Alexandria database", "slab": {"atoms": 48, "thickness_A": 16.2, "surface_cell": {"a": 5.73, "b": 6.61, "gamma": 90.0}}}, "ground_state": {"method": "r²SCAN", "program": "dft", "energy_above_hull_meV_per_atom": 6, "magnetic_order": "none"}, "notes_on_the_results": {"notes": ["The cut breaks 15.8 Zr–C (2.34 Å) and 15.8 Zr–O (2.36 to 2.40 Å) bonds per nm², for the two new faces together."]}, "run_times": {"this_property": ["The learned potential PET-OMat, first guess at the structure, which DFT may not use (8 atoms): 9 s on 4 vCPUs (AMD EPYC).", "The learned potential PET-OMat, screening and relaxations of candidate slabs, 3 runs (at most 112 atoms): from 19 s (1 face) to 93 s (13 faces) on 16 vCPUs, summing to 2.7 min.", "r²SCAN relaxation in a fixed cell, 3 runs (cell with vacuum): from 28 s (24 atoms, 66 k-points, 5 steps) to 56 s (48 atoms, 42 k-points, 5 steps) on 16 vCPUs (AMD EPYC), summing to 2.0 min.", "r²SCAN single point, 6 runs: from 13 s (8 atoms, 2,268 k-points) to 66 s (48 atoms, 90 k-points, cell with vacuum) on 16 vCPUs (AMD EPYC), summing to 3.1 min.", "Together these used 2.1 vCPU-hours.", "These runs were for 3 cuts of its faces together."]}}